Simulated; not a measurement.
{"formula": "BaAg2SiSe2S2", "space_group": "C2", "property": "infrared spectrum", "method": {"name": "r²SCAN+rVV10, from the harmonic vibrations at Γ and the Born charges, with the response to a field in r²SCAN", "program": "dft", "known_error": "In our tests of r²SCAN on 200 measured infrared and Raman lines of 41 crystals, half of the frequencies were within 1.6% and nine in ten within 7%, soft ones worst, but no intensity was compared with a measurement."}, "notes": ["By symmetry, the optical modes are 10A + 11B, seen in both Raman and infrared spectra.", "Only a few kinds of bond are examined in naming a mode's motion, so it may also stretch others.", "The lines are at their harmonic, transverse frequencies. Stability away from Γ wasn't calculated. Intensities are areas, averaged over directions and for a mole of the formula as it's written. A relative one has the largest as 100. Brackets give the direction of the field that is absorbed. Only the main shares of the kinetic energy are given.", "The remaining notes are on the crystal's structure and ground state.", "r²SCAN+rVV10 puts Cu's and Ag's filled d levels too high, so such a compound's gap is typically 0.6 to 1.1 eV too narrow, and can close."], "values": {"infrared_active_lines": 21, "strongest_line_cm-1": 505, "its_intensity_km_per_mol": 598, "total_intensity_km_per_mol": 2141, "highest_polar_longitudinal_frequency_cm-1": 531, "lines": [{"frequency_cm-1": 35, "symmetry": "A (∥ b)", "relative_intensity": 0, "raman_active": true, "kinetic_energy": "Ag 99%"}, {"frequency_cm-1": 40, "symmetry": "B (⊥ b)", "relative_intensity": 0, "raman_active": true, "kinetic_energy": "Ba 37%, Ag 37%, Se 22%"}, {"frequency_cm-1": 51, "symmetry": "A (∥ b)", "relative_intensity": 0, "raman_active": true, "kinetic_energy": "Ag 43%, Ba 31%, Se 18%"}, {"frequency_cm-1": 52, "symmetry": "B (⊥ b)", "relative_intensity": 1, "raman_active": true, "kinetic_energy": "Ag 54%, Ba 31%"}, {"frequency_cm-1": 60, "symmetry": "B (⊥ b)", "relative_intensity": 2, "raman_active": true, "kinetic_energy": "Ag 82%"}, {"frequency_cm-1": 77, "symmetry": "A (∥ b)", "relative_intensity": 15, "raman_active": true, "kinetic_energy": "Ag 59%, Se 24%"}, {"frequency_cm-1": 107, "symmetry": "A (∥ b)", "relative_intensity": 10, "raman_active": true, "kinetic_energy": "Ag 35%, Se 30%"}, {"frequency_cm-1": 108, "symmetry": "B (⊥ b)", "relative_intensity": 20, "raman_active": true, "kinetic_energy": "Ba 43%, Se 31%, S 17%"}, {"frequency_cm-1": 127, "symmetry": "A (∥ b)", "relative_intensity": 4, "raman_active": true, "kinetic_energy": "Se 76%, Ba 20%"}, {"frequency_cm-1": 127, "symmetry": "B (⊥ b)", "relative_intensity": 16, "raman_active": true, "kinetic_energy": "Se 46%, Ba 38%"}, {"frequency_cm-1": 158, "symmetry": "B (⊥ b)", "relative_intensity": 3, "raman_active": true, "kinetic_energy": "Se 71%, Ag 16%"}, {"frequency_cm-1": 161, "symmetry": "A (∥ b)", "relative_intensity": 0, "raman_active": true, "kinetic_energy": "S 59%, Se 30%"}, {"frequency_cm-1": 172, "symmetry": "B (⊥ b)", "relative_intensity": 5, "raman_active": true, "kinetic_energy": "S 40%, Ag 26%, Se 20%"}, {"frequency_cm-1": 182, "symmetry": "A (∥ b)", "relative_intensity": 1, "raman_active": true, "kinetic_energy": "Se 48%, S 44%"}, {"frequency_cm-1": 216, "symmetry": "B (⊥ b)", "relative_intensity": 9, "raman_active": true, "kinetic_energy": "S 57%, Se 23%, Si 18%"}, {"frequency_cm-1": 254, "symmetry": "B (⊥ b)", "relative_intensity": 14, "raman_active": true, "kinetic_energy": "S 83%"}, {"frequency_cm-1": 258, "symmetry": "A (∥ b)", "relative_intensity": 7, "raman_active": true, "kinetic_energy": "S 70%, Se 20%"}, {"frequency_cm-1": 308, "symmetry": "A (∥ b)", "relative_intensity": 3, "raman_active": true, "kinetic_energy": "S 56%, Se 23%, Si 20%"}, {"frequency_cm-1": 401, "symmetry": "B (⊥ b)", "relative_intensity": 71, "raman_active": true, "kinetic_energy": "Si 83%, Se 16%"}, {"frequency_cm-1": 482, "symmetry": "A (∥ b)", "relative_intensity": 73, "raman_active": true, "kinetic_energy": "Si 60%, S 38%", "motion": "stretches Si–S"}, {"frequency_cm-1": 505, "symmetry": "B (⊥ b)", "relative_intensity": 100, "raman_active": true, "kinetic_energy": "Si 61%, S 39%", "motion": "stretches Si–S"}]}, "structure": {"cell": {"a": 10.512, "b": 7.022, "c": 6.848, "beta": 129.98}, "sites": [["Ag", "4c", 0.1968, 0, 0.2116], ["Ba", "2a", 0, 0.4939, 0], ["Si", "2b", 0, 0.017, 0.5], ["Se", "4c", 0.1518, 0.817, 0.8416], ["S", "4c", 0.1547, 0.1906, 0.4742]], "relaxed_in": "r²SCAN+rVV10", "starting_structure": "a calculated one from the Open Quantum Materials Database"}, "ground_state": {"method": "r²SCAN+rVV10", "program": "dft", "energy_above_hull_meV_per_atom": 12, "magnetic_order": "none"}, "notes_on_the_results": {"notes": ["The Born charges, as means over directions and each element's atoms, are 1.08 for Ag, 2.79 for Ba, 2.80 for Si, −1.87 for Se and −2.01 for S. A line's dipole needn't follow from the mean Born charges, since their principal values run from 0.65 to 1.44 for Ag, from −2.47 to −1.43 for Se and from −2.86 to −1.38 for S."]}, "run_times": {"this_property": ["r²SCAN+rVV10 finite-difference Γ-point phonons with their ground state (8 atoms, 5×5×5 k-mesh): 58 s on 16 vCPUs (AMD EPYC).", "r²SCAN DFPT permittivity and Born charges with their ground state (8 atoms, 5×5×5 k-mesh, further k-points of its own for the field's response): 51 s on 16 vCPUs (Intel Xeon).", "Together these used 29 vCPU-minutes."]}}